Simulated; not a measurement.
{"formula": "La2Ni3As4", "space_group": "P-4m2", "property": "plasma frequency and Fermi velocity", "method": {"name": "r²SCAN", "program": "The DFT code and BoltzTraP2 26.3.1", "known_error": "In our tests on 28 metals, its plasma frequencies missed the measured ones by 13% in the median and were mostly too high, most of all in the magnets Fe and FeSn, at 1.7 and 2.6 times the measured."}, "notes": ["BoltzTraP2 interpolated the bands from 1904 irreducible k-points. The sums over the Fermi surface are at 300 K, without spin–orbit coupling. The plasma frequency is Drude's, unscreened. All electrons are taken to have one mean free path λ, which isn't calculated. Correlations that make electrons heavier are left out."], "structure": {"cell": {"a": 4.149, "c": 9.754}, "sites": [["La", "2g", 0, 0.5, 0.2634], ["Ni", "1a", 0, 0, 0], ["Ni", "1b", 0.5, 0.5, 0], ["Ni", "1c", 0.5, 0.5, 0.5], ["As", "2g", 0, 0.5, 0.6138], ["As", "2g", 0, 0.5, 0.8842]], "relaxed_in": "r²SCAN", "starting_structure": "a calculated one, made by putting other elements into a structure from the Materials Project or the Crystallography Open Database and relaxing it with the learned potential PET-OMat"}, "values": {"plasma_frequency_eV": 3.54, "rms_fermi_velocity_1e5_m_per_s": 4.57, "resistivity_times_mean_free_path_1e-16_ohm_m2": 19.1, "lowest_plasma_frequency_eV": 3.14, "highest_plasma_frequency_eV": 3.72, "resistivity_times_mean_free_path_along_best_axis_1e-16_ohm_m2": 17.3, "resistivity_times_mean_free_path_along_worst_axis_1e-16_ohm_m2": 24.1}, "ground_state": {"method": "r²SCAN", "program": "dft", "energy_above_hull_meV_per_atom": 32, "magnetic_order": "none"}, "notes_on_the_results": {"notes": ["The plasma frequency is 3.72 eV in the ab plane and 3.14 along c, with a root mean square of 3.54. On their own k-mesh, these sums have 0.43 states per eV and atom at the Fermi level.", "The resistivity times λ is 17.3 × 10⁻¹⁶ Ω m² in the ab plane and 24.1 along c, with a harmonic mean of 19.1."]}, "run_times": {"this_property": ["r²SCAN single point with band energies, 2 runs (9 atoms, 256 k-points): 37 s (bands at 56 k-points) and 37 s (bands at 126 k-points) on 4 vCPUs (AMD EPYC).", "r²SCAN single point with band energies, 8 runs (9 atoms, 256 k-points): from 20 s (bands at 312 k-points) to 43 s (bands at 952 k-points) on 16 vCPUs (AMD EPYC), summing to 4.0 min.", "BoltzTraP2, band interpolation and Boltzmann transport, 5 runs (9 atoms, 6 bands): from 3 s (126 irreducible k-points) to 30 s (1,904 irreducible k-points) on 4 vCPUs (AMD EPYC), summing to 49 s.", "Together these used 72 vCPU-minutes."]}}